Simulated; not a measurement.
{"material": "amorphous Si₀.₉Ga₀.₁O₁.₄₂N₀.₃₅ on 4H-SiC", "family": "amorphous insulators on GaN and silicon carbide", "design": {"channel": "4H-SiC", "host": "Si", "guest": "Ga", "share": 0.1, "nitrogen": 0.2}, "what": "one cell of amorphous Si₀.₉Ga₀.₁O₁.₄₂N₀.₃₅", "formula": "Ga4N16O60Si39", "method": "Quenched from the melt with the learned potential PET-MAD, which also gave the vibrations, and relaxed with its cell in r²SCAN (our DFT code). The gap with vibrations is from one snapshot, so its difference from the gap at rest is noisy. A gap is at Γ. It passes over one filled level for every 20 anions, and up to as many empty ones that are spread over fewer than ten atoms. The optical permittivity is from r²SCAN in VASP.", "check_against_measurements": {"summary": "Barriers for holes were compared with 18 photoemission values from three groups, mostly of simple oxides on GaN. A change of insulator within one group's values was 0.63 eV off, against 1.03 eV for predicting no change, but among the metal oxides alone it was hardly better than predicting no change. Barriers for electrons failed the same check (1.6 eV off, no better than no change), and oxynitrides, the interface's own dipole and the other properties are unchecked.", "properties": {"barrier for holes": {"bar": "missed, with an error in a change of 0.63 eV, where 0.5 was allowed and predicting no change gives 1.03", "least_change_taken_as_resolved": "0.65 eV"}}, "failed": {"barrier for electrons": "an error in a change of 1.63 eV, against a bar of 0.50 and 1.60 for predicting no change"}}, "known_limit": "Against 12 measured cases on GaN and SiC, ten of this method's conduction edges were within about 0.8 eV, as often high as low. MgO's was about 3 eV too low, and that of an oxide of Al and Ti 1.5 eV too high. So a change in the barrier for electrons between insulators was no better than predicting none.", "caveats": ["By our own rule, a cell is partly crystallised if its cations' strongest Bragg peak is over half a perfect crystal's. Glassy ones have 0.15 to 0.4 of it, and some lie between.", "The hybrid's gaps of these glasses can miss those of real films by about 2 eV either way. Silica's is 9.9 eV against a measured 8.9 (Afanas'ev and Stesmans, 2000), and MgO's barriers on GaN are 2.3 eV for holes and 0.1 for electrons, against a measured 1.2 and 2.8 (Supardan and colleagues, 2019)."], "quench_ps": 13.8, "partly_crystallised": false, "density_g_cm3": 2.643, "optical_permittivity_zz": 2.59, "gap_ev": {"r2scan": 4.611, "hse06": 5.652, "dielectric_dependent_pbe0": 7.712, "dielectric_dependent_pbe0_with_vibrations": 7.576}, "cations": {"Ga": {"anions_around": 3.75, "median_bond_angstrom": 1.85}, "Si": {"anions_around": 4.0, "median_bond_angstrom": 1.632}}, "largest_force_left_ev_angstrom": 0.04, "structure_from_learned_potential": {"lattice_angstrom": [[11.748, 0.0, 0.0], [0.0, 11.748, 0.0], [0.0, 0.0, 11.748]], "sites_fractional": [["Si", 0.5054, 0.1404, 0.8074], ["N", 0.7669, 0.7174, 0.3014], ["Si", 0.5675, 0.5668, 0.5116], ["O", 0.6253, 0.4338, 0.857], ["O", 0.2927, 0.6436, 0.7042], ["N", 0.0558, 0.9592, 0.8964], ["O", 0.3202, 0.8267, 0.2108], ["Si", 0.6007, 0.444, 0.3004], ["O", 0.0121, 0.5966, 0.4288], ["Ga", 0.8326, 0.8517, 0.3263], ["N", 0.1516, 0.4664, 0.7403], ["O", 0.6834, 0.2888, 0.543], ["N", 0.2898, 0.0947, 0.0078], ["N", 0.454, 0.8588, 0.6511], ["Si", 0.4335, 0.8873, 0.2599], ["N", 0.4609, 0.445, 0.0202], ["O", 0.7193, 0.7384, 0.0843], ["O", 0.3222, 0.6281, 0.949], ["O", 0.6095, 0.8652, 0.8287], ["O", 0.4136, 0.8884, 0.3971], ["O", 0.081, 0.3128, 0.5511], ["O", 0.0665, 0.2117, 0.3478], ["O", 0.8677, 0.6777, 0.593], ["O", 0.1727, 0.7081, 0.0897], ["O", 0.236, 0.4624, 0.0658], ["Si", 0.6589, 0.8517, 0.1335], ["Si", 0.8848, 0.467, 0.0929], ["O", 0.6247, 0.2899, 0.0969], ["Si", 0.2243, 0.7278, 0.96], ["Si", 0.9822, 0.5975, 0.5611], ["Si", 0.0953, 0.8605, 0.7924], ["O", 0.1474, 0.291, 0.1646], ["Si", 0.3374, 0.2261, 0.9646], ["O", 0.0297, 0.877, 0.4822], ["O", 0.3546, 0.0166, 0.568], ["O", 0.9895, 0.2917, 0.7463], ["Si", 0.415, 0.5857, 0.7226], ["Si", 0.1264, 0.424, 0.137], ["O", 0.1115, 0.4807, 0.262], ["O", 0.7744, 0.5833, 0.7879], ["O", 0.6191, 0.9344, 0.0321], ["Si", 0.4937, 0.3376, 0.1174], ["Si", 0.4942, 0.3988, 0.8843], ["O", 0.9309, 0.0266, 0.073], ["Si", 0.3466, 0.9574, 0.6955], ["O", 0.8813, 0.2895, 0.4464], ["N", 0.7008, 0.3337, 0.3069], ["N", 0.8213, 0.9249, 0.486], ["Si", 0.6239, 0.6995, 0.3099], ["O", 0.9795, 0.8568, 0.7213], ["Ga", 0.9178, 0.837, 0.5868], ["O", 0.4345, 0.0122, 0.1953], ["O", 0.5857, 0.9732, 0.494], ["O", 0.7653, 0.2519, 0.7493], ["Ga", 0.197, 0.985, 0.96], ["Si", 0.002, 0.2296, 0.4655], ["Si", 0.7131, 0.0217, 0.5036], ["Si", 0.1622, 0.6187, 0.7372], ["Si", 0.9274, 0.0241, 0.9347], ["Si", 0.4564, 0.9313, 0.5198], ["N", 0.6338, 0.5699, 0.2352], ["O", 0.9116, 0.1576, 0.8963], ["Si", 0.8777, 0.2694, 0.8245], ["Si", 0.5565, 0.7898, 0.7295], ["Si", 0.8571, 0.0334, 0.1878], ["O", 0.2907, 0.315, 0.6451], ["O", 0.4879, 0.3899, 0.2427], ["O", 0.7563, 0.9333, 0.1958], ["O", 0.0816, 0.6589, 0.6321], ["N", 0.3974, 0.4591, 0.7919], ["O", 0.1956, 0.6749, 0.3164], ["O", 0.21, 0.5043, 0.4689], ["N", 0.5588, 0.8145, 0.2345], ["O", 0.8483, 0.3889, 0.886], ["N", 0.9354, 0.9835, 0.2976], ["O", 0.615, 0.0813, 0.8671], ["O", 0.7826, 0.1478, 0.1905], ["O", 0.4611, 0.5654, 0.595], ["O", 0.5657, 0.6833, 0.4354], ["Si", 0.682, 0.2065, 0.6533], ["N", 0.7743, 0.5351, 0.0255], ["Si", 0.7382, 0.2765, 0.1765], ["Si", 0.6678, 0.9608, 0.9059], ["Si", 0.0458, 0.3891, 0.6711], ["O", 0.3597, 0.6109, 0.1683], ["O", 0.5573, 0.4601, 0.4294], ["O", 0.7314, 0.1225, 0.4096], ["Si", 0.2603, 0.7048, 0.199], ["O", 0.2433, 0.1096, 0.2408], ["O", 0.9846, 0.1006, 0.5118], ["O", 0.8486, 0.3379, 0.1255], ["O", 0.8069, 0.9615, 0.8985], ["O", 0.8775, 0.5574, 0.1989], ["O", 0.018, 0.4525, 0.0575], ["O", 0.218, 0.9161, 0.7344], ["O", 0.2717, 0.288, 0.3715], ["O", 0.6732, 0.7525, 0.6602], ["Si", 0.7473, 0.6363, 0.6649], ["Si", 0.3509, 0.5364, 0.0511], ["O", 0.4014, 0.0482, 0.7869], ["N", 0.1328, 0.7207, 0.8428], ["Si", 0.3444, 0.1067, 0.1453], ["N", 0.3892, 0.2408, 0.1054], ["Si", 0.9586, 0.986, 0.4377], ["O", 0.7301, 0.0792, 0.627], ["Si", 0.7493, 0.4896, 0.8924], ["Si", 0.2744, 0.3806, 0.7664], ["Si", 0.7469, 0.2615, 0.4238], ["Ga", 0.2455, 0.358, 0.5037], ["N", 0.462, 0.2524, 0.8868], ["O", 0.9523, 0.4771, 0.6197], ["O", 0.2491, 0.2979, 0.8792], ["O", 0.2779, 0.8538, 0.9593], ["Si", 0.7564, 0.6221, 0.1604], ["O", 0.6861, 0.548, 0.5813], ["O", 0.5504, 0.1942, 0.6887], ["Si", 0.1865, 0.2286, 0.282], ["Si", 0.1358, 0.5626, 0.3693], ["O", 0.5041, 0.6726, 0.783]]}, "structure_after_r2scan": {"lattice_angstrom": [[11.466, 0.141, -0.104], [0.141, 11.763, 0.325], [-0.104, 0.325, 11.929]], "sites_fractional": [["Si", 0.4959, 0.1419, 0.8016], ["N", 0.7719, 0.7184, 0.3443], ["Si", 0.5589, 0.5604, 0.5052], ["O", 0.6238, 0.4273, 0.8504], ["O", 0.2898, 0.6467, 0.6979], ["N", 0.0585, 0.9553, 0.9006], ["O", 0.3248, 0.8299, 0.2093], ["Si", 0.5988, 0.4461, 0.2975], ["O", 0.0186, 0.61, 0.4233], ["Ga", 0.8301, 0.8537, 0.3441], ["N", 0.1472, 0.4683, 0.7369], ["O", 0.679, 0.2933, 0.5406], ["N", 0.2864, 0.0927, 0.0176], ["N", 0.4511, 0.8668, 0.655], ["Si", 0.4373, 0.8868, 0.2661], ["N", 0.4647, 0.4405, 0.016], ["O", 0.721, 0.7398, 0.0904], ["O", 0.3289, 0.6267, 0.9427], ["O", 0.6142, 0.8486, 0.8339], ["O", 0.4132, 0.8876, 0.4006], ["O", 0.085, 0.3102, 0.5537], ["O", 0.0688, 0.2169, 0.3543], ["O", 0.8634, 0.6805, 0.5873], ["O", 0.1817, 0.7159, 0.0811], ["O", 0.2423, 0.4707, 0.0776], ["Si", 0.6603, 0.8544, 0.1357], ["Si", 0.8854, 0.4676, 0.0899], ["O", 0.6285, 0.2859, 0.1015], ["Si", 0.2312, 0.729, 0.9513], ["Si", 0.9813, 0.6041, 0.5514], ["Si", 0.0915, 0.8643, 0.7939], ["O", 0.1529, 0.2977, 0.1749], ["Si", 0.3364, 0.2225, 0.9688], ["O", 0.0352, 0.8743, 0.4975], ["O", 0.3441, 0.0215, 0.5605], ["O", 0.9868, 0.2924, 0.7414], ["Si", 0.4135, 0.5816, 0.7153], ["Si", 0.1296, 0.4309, 0.1436], ["O", 0.1057, 0.4849, 0.2634], ["O", 0.7742, 0.5785, 0.7788], ["O", 0.6128, 0.9318, 0.0288], ["Si", 0.4949, 0.3341, 0.1186], ["Si", 0.4925, 0.3929, 0.884], ["O", 0.9369, 0.0231, 0.0764], ["Si", 0.3381, 0.9644, 0.6903], ["O", 0.8824, 0.2918, 0.4539], ["N", 0.7035, 0.3354, 0.3052], ["N", 0.8231, 0.933, 0.4965], ["Si", 0.6335, 0.6994, 0.3162], ["O", 0.9673, 0.8628, 0.7314], ["Ga", 0.9167, 0.8366, 0.5963], ["O", 0.4407, 0.0143, 0.2038], ["O", 0.5806, 0.9823, 0.4957], ["O", 0.7599, 0.2541, 0.7484], ["Ga", 0.2046, 0.9812, 0.9606], ["Si", 0.0064, 0.2288, 0.4711], ["Si", 0.711, 0.0275, 0.5103], ["Si", 0.1585, 0.6216, 0.7354], ["Si", 0.9282, 0.0191, 0.94], ["Si", 0.4508, 0.9362, 0.5196], ["N", 0.635, 0.5748, 0.2342], ["O", 0.9113, 0.153, 0.8957], ["Si", 0.8768, 0.267, 0.8215], ["Si", 0.5562, 0.7878, 0.7299], ["Si", 0.8648, 0.0283, 0.1909], ["O", 0.2893, 0.3113, 0.6548], ["O", 0.4867, 0.3927, 0.2364], ["O", 0.7626, 0.9302, 0.1913], ["O", 0.0741, 0.6642, 0.6302], ["N", 0.3937, 0.4572, 0.7912], ["O", 0.2079, 0.6689, 0.3054], ["O", 0.2133, 0.4987, 0.466], ["N", 0.5644, 0.816, 0.2376], ["O", 0.8501, 0.3826, 0.8855], ["N", 0.938, 0.9787, 0.3074], ["O", 0.6077, 0.0685, 0.8521], ["O", 0.7917, 0.1459, 0.1964], ["O", 0.4537, 0.5539, 0.5904], ["O", 0.5494, 0.6753, 0.425], ["Si", 0.6757, 0.2107, 0.6531], ["N", 0.7661, 0.5294, 0.0135], ["Si", 0.7444, 0.275, 0.1824], ["Si", 0.6645, 0.9508, 0.9039], ["Si", 0.045, 0.3902, 0.665], ["O", 0.3766, 0.6176, 0.1577], ["O", 0.5545, 0.4571, 0.4241], ["O", 0.7305, 0.1289, 0.4146], ["Si", 0.2716, 0.7071, 0.1904], ["O", 0.2467, 0.1112, 0.2509], ["O", 0.9927, 0.0978, 0.5158], ["O", 0.8547, 0.3389, 0.1298], ["O", 0.8066, 0.9562, 0.9069], ["O", 0.8673, 0.5602, 0.1859], ["O", 0.0211, 0.4603, 0.0569], ["O", 0.2083, 0.9225, 0.7277], ["O", 0.2804, 0.2818, 0.3821], ["O", 0.6702, 0.7559, 0.6544], ["Si", 0.7432, 0.6363, 0.6557], ["Si", 0.3595, 0.5383, 0.0499], ["O", 0.3863, 0.0569, 0.7787], ["N", 0.1339, 0.7213, 0.839], ["Si", 0.3433, 0.1067, 0.1525], ["N", 0.39, 0.2384, 0.1059], ["Si", 0.9631, 0.9853, 0.446], ["O", 0.7232, 0.0829, 0.6309], ["Si", 0.7476, 0.4833, 0.8823], ["Si", 0.2709, 0.3796, 0.7685], ["Si", 0.7466, 0.2651, 0.4271], ["Ga", 0.2515, 0.3522, 0.5088], ["N", 0.461, 0.2465, 0.8892], ["O", 0.9512, 0.4794, 0.6043], ["O", 0.2441, 0.2992, 0.8846], ["O", 0.29, 0.8524, 0.9428], ["Si", 0.7396, 0.6075, 0.1345], ["O", 0.6808, 0.5488, 0.578], ["O", 0.5406, 0.2055, 0.687], ["Si", 0.1924, 0.2299, 0.2924], ["Si", 0.1396, 0.5641, 0.3651], ["O", 0.5073, 0.6637, 0.7721]]}, "run_times": ["r²SCAN and HSE06 on the channel's crystal in our DFT code (8 atoms): 8 s on 16 vCPUs (Intel Xeon).", "melt, quench and vibrations of the glass with PET-MAD, 6 runs (119 atoms): 2,761 to 3,071 s each on 4 vCPUs (AMD EPYC).", "r²SCAN relaxation of the glass in our DFT code, 5 runs (119 atoms): 201 to 391 s each on 16 vCPUs (Intel Xeon).", "levels of the glass in our DFT code, once with HSE06 and twice with dielectric-dependent PBE0, 5 runs (119 atoms): 186 to 902 s each on 16 vCPUs (AMD EPYC, Intel Xeon).", "r²SCAN relaxation of the glass in our DFT code, with no result: 1,004 s on 16 vCPUs (Intel Xeon).", "melt and quench of the insulator on the channel with PET-MAD, 10 runs (290 atoms): 776 to 1,703 s each on 16 vCPUs (AMD EPYC, Intel Xeon).", "r²SCAN relaxation of the stack in our DFT code, 10 runs (386 atoms): 188 to 549 s each on 16 vCPUs (Intel Xeon)."]}